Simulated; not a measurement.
{"material": "amorphous SiO₂/largely crystalline HfO₂ with an oxide layer of 75% Ba and 25% Rb", "family": "dipole layers between amorphous silica and largely crystalline hafnia", "design": {"dopant": "Ba", "codopant": "Rb", "share": 25}, "added_cations_1e14_per_cm2": {"Ba": 5.44, "Rb": 1.81}, "method": "Learned potentials made this structure. NEP89 quenched the two films, and PET-MAD relaxed them, and then, with every mass set to 25 u, melted the middle of the stack at 5000 K, held it at 3200 K for 4.5 ps, cooled it to 1400 K in 9 ps and then to 100 K, and relaxed it. r²SCAN at 500 eV (PAW, Γ point, dipole correction) then relaxed it for up to 12 steps, towards 0.12 eV/Å. Atoms tagged 0 stayed where the potentials put them, and those tagged 2 moved as one body. The undoped stacks' and crystalline oxides' values were calculated beforehand in the DFT code, with the same PAW files. A threshold shift is the vacuum step of a blank, which is the same stack with a layer of HfO₂, less this stack's.", "check_against_measurements": "This method missed its check: for six elements, differences between mean shifts were 0.32 V off, where 0.25 was allowed and predicting no change gives 0.44. That supports a large change's direction, and not its size. The other quantities are unchecked. No measured shift was compared for Ba. No measured shift was compared for Rb.", "limits": "There is no silicon channel, gate metal or fixed charge, and the layer was put at the interface by hand. The potentials have no explicit long-range electrostatics. PET-MAD's energies favour large dipoles more than r²SCAN's do, so it probably exaggerates differences between layers. The slab's free faces can set its gap. The melt's height is fixed by an assumed volume for each oxide, which the added thickness mostly repeats.", "note": "This is one small glass. Its step scatters from glass to glass by 0.6 to 1.2 V, depending on the layer, so only the mean of many is a prediction. A state's shares are as the DFT code divides it among the atoms, and another division would give other shares.", "zero_of_the_shifts": "The blank only adds HfO₂ to HfO₂, which should shift nothing, yet its vacuum step lies 0.26 ± 0.05 V from that of the stack with no layer, for an unknown cause. So the zero of these shifts is unsure by about that much, and those from the blank were mostly more negative than the measured ones.", "threshold_shift_of_all_cells_V": {"mean": -1.419, "standard_error": 0.091, "cells": 123, "mean_from_the_stack_with_no_layer": -1.155}, "r2SCAN": {"vacuum_step_hafnia_less_silica_eV": -1.135, "slab_gap_eV": 3.896, "highest_filled_state_shares": {"O": 0.93, "Si": 0.05, "Hf": 0.0, "Ba": 0.02, "Rb": 0.0}, "lowest_empty_state_shares": {"O": 0.4, "Si": 0.0, "Hf": 0.6, "Ba": 0.0, "Rb": 0.0}, "threshold_shift_V": -0.327, "largest_force_left_eV_per_angstrom": 0.246, "dopants": {"Ba": {"effective_coordination_number": 5.2, "oxygen_bond_angstrom": 2.651, "share_of_its_oxygens_on_Si": 0.64, "share_of_its_oxygens_on_Hf": 0.5}, "Rb": {"effective_coordination_number": 7.01, "oxygen_bond_angstrom": 2.988, "share_of_its_oxygens_on_Si": 0.79, "share_of_its_oxygens_on_Hf": 0.26}}, "Si_O_Si_bridges": 43, "oxygens_on_one_Si": 11, "O_O_bonds": 0}, "structure_from_the_learned_potentials": {"cell_angstrom": [10.5, 10.5, 30.0], "elements": "O Si O O O O O O O O O O O Si Si Si O O Si Si O O O O Si Si O Si Si O Si O Si O O O O Si O Si Si O O O Si O O O O O Si O O O O O O O Si O Si O Si O O Si Si Si Si O O O Hf O O Hf Hf O O O O O O O O O O O O Hf O O O Hf O Hf O O O O O O Hf O Hf O O Hf Hf Hf O O Hf O O O Hf Hf O O O O Hf O Hf Hf O Hf O Hf O Hf O O Hf Hf O O O Hf O O O Hf Ba Ba Ba O O Rb O Ba O Rb Ba O Ba O O", "tags": "011001110001000011001101111100011001001110000010100101100001111000110011111211222221112122211112112122211122112122221122112121221122211222111212111111111111111", "positions_angstrom": [[9.02, 7.674, 6.243], [8.668, 7.052, 12.21], [9.569, 2.957, 12.586], [6.569, 7.898, 8.853], [5.704, 0.952, 7.895], [2.599, 6.731, 13.463], [3.802, 3.847, 10.852], [2.751, 1.446, 10.166], [7.184, 9.766, 6.306], [5.627, 4.313, 5.677], [6.888, 3.154, 7.562], [0.626, 7.122, 10.685], [9.786, 10.264, 6.203], [10.114, 6.482, 6.581], [3.222, 9.884, 6.524], [6.782, 3.162, 5.934], [9.372, 9.501, 15.592], [9.247, 5.524, 12.275], [4.653, 4.762, 6.943], [9.652, 3.538, 6.218], [5.729, 6.123, 10.576], [9.25, 7.338, 17.166], [3.261, 10.345, 8.076], [5.805, 2.678, 9.928], [5.486, 3.486, 11.411], [1.818, 7.812, 9.951], [1.71, 9.495, 9.902], [8.704, 8.87, 16.936], [9.175, 4.836, 8.84], [6.327, 1.685, 5.443], [5.993, 0.391, 6.371], [7.523, 10.05, 10.453], [3.347, 7.774, 12.51], [0.166, 2.249, 6.076], [3.303, 5.57, 6.518], [1.149, 8.679, 14.726], [5.41, 5.811, 7.909], [2.508, 6.942, 6.936], [4.761, 2.113, 12.168], [3.255, 2.426, 11.459], [7.817, 8.74, 9.626], [2.224, 7.022, 8.528], [3.272, 8.268, 6.443], [9.987, 6.098, 8.173], [8.67, 9.215, 6.734], [1.891, 0.118, 5.902], [8.491, 7.684, 10.719], [4.352, 3.371, 7.78], [4.922, 7.496, 12.706], [10.084, 5.055, 5.771], [0.534, 0.724, 6.606], [9.572, 4.102, 10.243], [1.067, 7.062, 6.224], [2.057, 2.522, 12.47], [7.202, 3.685, 11.595], [8.748, 9.251, 8.355], [8.274, 3.358, 5.362], [9.363, 3.619, 7.801], [5.638, 2.512, 8.368], [3.027, 9.306, 12.946], [10.14, 9.129, 14.186], [7.196, 6.741, 12.795], [8.772, 4.029, 11.733], [4.597, 10.316, 5.803], [0.81, 0.624, 8.235], [6.348, 6.304, 9.109], [2.609, 9.53, 14.538], [5.792, 6.235, 12.203], [2.168, 0.381, 9.125], [7.698, 5.417, 9.104], [9.463, 7.888, 13.355], [3.156, 7.593, 10.909], [0.195, 7.821, 18.79], [3.721, 1.911, 17.303], [7.248, 8.804, 20.99], [1.956, 0.797, 24.205], [2.134, 10.073, 20.445], [9.565, 6.622, 19.832], [3.705, 7.196, 24.637], [3.705, 10.003, 24.578], [7.204, 10.004, 24.585], [7.207, 1.946, 24.636], [3.706, 4.753, 24.583], [1.578, 5.002, 15.174], [6.931, 5.872, 19.991], [1.656, 6.738, 19.876], [8.946, 4.8, 22.629], [0.153, 9.185, 20.747], [8.955, 7.521, 22.822], [8.955, 0.799, 24.208], [5.454, 10.048, 22.624], [7.234, 3.512, 21.035], [4.01, 5.854, 19.822], [5.421, 9.599, 20.358], [6.848, 0.432, 19.686], [1.956, 6.048, 24.21], [9.312, 9.455, 18.414], [3.635, 8.733, 21.035], [8.945, 10.048, 22.624], [9.192, 1.436, 19.821], [7.204, 4.755, 24.591], [5.455, 4.799, 22.628], [5.457, 0.798, 24.209], [1.975, 3.815, 18.899], [5.487, 4.639, 20.542], [1.393, 7.021, 17.309], [3.706, 1.944, 24.635], [0.207, 3.384, 23.11], [0.168, 2.642, 19.03], [2.089, 4.938, 20.528], [1.953, 4.795, 22.627], [5.453, 3.23, 19.106], [3.708, 8.633, 23.107], [1.957, 2.269, 22.818], [5.456, 7.52, 22.824], [1.953, 10.044, 22.622], [3.248, 7.334, 18.617], [8.728, 5.012, 20.498], [0.204, 10.003, 24.575], [0.207, 7.196, 24.635], [4.02, 0.572, 20.031], [7.079, 1.875, 17.14], [0.206, 8.632, 23.106], [1.606, 1.354, 19.706], [7.206, 3.389, 23.112], [8.751, 10.069, 20.358], [7.207, 7.197, 24.638], [3.707, 3.384, 23.109], [0.198, 3.962, 20.869], [7.329, 2.284, 18.921], [0.208, 1.944, 24.634], [8.954, 6.05, 24.213], [5.458, 2.271, 22.824], [4.947, 8.495, 18.742], [3.5, 2.328, 19.083], [5.457, 6.049, 24.214], [8.956, 2.272, 22.822], [0.205, 4.754, 24.581], [8.833, 3.884, 18.828], [2.441, 6.723, 15.591], [3.641, 3.585, 21.029], [1.956, 7.518, 22.82], [7.132, 8.922, 16.868], [7.205, 8.638, 23.11], [9.987, 4.935, 16.4], [1.395, 5.055, 11.966], [9.646, 0.783, 11.017], [3.902, 6.357, 16.948], [3.541, 8.575, 15.457], [4.975, 10.064, 10.834], [5.299, 4.751, 12.637], [5.187, 0.074, 16.49], [0.079, 2.597, 17.141], [4.093, 3.335, 14.944], [6.465, 6.654, 17.618], [2.005, 9.045, 18.767], [0.641, 1.974, 14.628], [10.232, 10.427, 13.291], [2.683, 0.547, 14.922]]}, "structure_after_r2SCAN": {"cell_angstrom": [10.5, 10.5, 30.0], "elements": "O Si O O O O O O O O O O O Si Si Si O O Si Si O O O O Si Si O Si Si O Si O Si O O O O Si O Si Si O O O Si O O O O O Si O O O O O O O Si O Si O Si O O Si Si Si Si O O O Hf O O Hf Hf O O O O O O O O O O O O Hf O O O Hf O Hf O O O O O O Hf O Hf O O Hf Hf Hf O O Hf O O O Hf Hf O O O O Hf O Hf Hf O Hf O Hf O Hf O O Hf Hf O O O Hf O O O Hf Ba Ba Ba O O Rb O Ba O Rb Ba O Ba O O", "tags": "011001110001000011001101111100011001001110000010100101100001111000110011111211222221112122211112112122211122112122221122112121221122211222111212111111111111111", "positions_angstrom": [[9.02, 7.674, 6.243], [8.486, 7.081, 12.16], [9.405, 3.032, 12.61], [6.569, 7.898, 8.853], [5.704, 0.952, 7.895], [2.459, 6.661, 13.439], [3.758, 3.864, 10.771], [2.716, 1.47, 10.148], [7.184, 9.766, 6.306], [5.627, 4.313, 5.677], [6.888, 3.154, 7.562], [0.516, 7.185, 10.619], [9.786, 10.264, 6.203], [10.114, 6.482, 6.581], [3.222, 9.884, 6.524], [6.782, 3.162, 5.934], [8.918, 9.794, 15.261], [9.124, 5.581, 12.227], [4.653, 4.762, 6.943], [9.652, 3.538, 6.218], [5.681, 6.126, 10.56], [8.171, 7.641, 16.581], [3.261, 10.345, 8.076], [5.792, 2.669, 9.929], [5.39, 3.502, 11.377], [1.773, 7.806, 9.93], [1.754, 9.486, 9.896], [7.777, 9.212, 16.284], [9.175, 4.836, 8.84], [6.327, 1.685, 5.443], [5.993, 0.391, 6.371], [7.466, 10.102, 10.403], [3.217, 7.693, 12.487], [0.166, 2.249, 6.076], [3.303, 5.57, 6.518], [0.765, 8.768, 14.478], [5.41, 5.811, 7.909], [2.508, 6.942, 6.936], [4.665, 2.144, 12.138], [3.172, 2.473, 11.426], [7.768, 8.785, 9.599], [2.224, 7.022, 8.528], [3.272, 8.268, 6.443], [9.987, 6.098, 8.173], [8.67, 9.215, 6.734], [1.891, 0.118, 5.902], [8.341, 7.683, 10.688], [4.352, 3.371, 7.78], [4.797, 7.464, 12.726], [10.084, 5.055, 5.771], [0.534, 0.724, 6.606], [9.52, 4.089, 10.249], [1.067, 7.062, 6.224], [1.955, 2.619, 12.401], [7.086, 3.792, 11.573], [8.748, 9.251, 8.355], [8.274, 3.358, 5.362], [9.363, 3.619, 7.801], [5.638, 2.512, 8.368], [2.825, 9.221, 12.813], [9.796, 9.335, 13.958], [7.06, 6.669, 12.83], [8.657, 4.077, 11.709], [4.597, 10.316, 5.803], [0.81, 0.624, 8.235], [6.348, 6.304, 9.109], [2.274, 9.516, 14.339], [5.658, 6.216, 12.178], [2.168, 0.381, 9.125], [7.698, 5.417, 9.104], [9.166, 7.996, 13.279], [3.073, 7.455, 10.895], [-1.008, 8.138, 18.244], [2.334, 2.349, 16.701], [5.931, 9.264, 20.431], [0.608, 1.212, 23.636], [0.797, 10.515, 19.886], [8.244, 7.076, 19.332], [2.357, 7.611, 24.068], [2.356, 10.418, 24.009], [5.855, 10.42, 24.016], [5.858, 2.361, 24.067], [2.357, 5.169, 24.014], [0.658, 5.205, 14.782], [5.587, 6.221, 19.287], [0.341, 7.162, 19.441], [7.597, 5.215, 22.06], [-1.158, 9.607, 20.216], [7.606, 7.936, 22.252], [7.606, 1.214, 23.639], [4.106, 10.463, 22.055], [5.899, 3.921, 20.46], [2.642, 6.351, 19.653], [4.118, 10.078, 19.847], [5.516, 0.834, 18.99], [0.607, 6.463, 23.641], [8.087, 9.775, 17.853], [2.312, 9.141, 20.436], [7.596, 10.464, 22.054], [7.868, 1.818, 19.234], [5.855, 5.171, 24.022], [4.106, 5.215, 22.059], [4.108, 1.214, 23.64], [0.639, 4.248, 18.347], [4.146, 5.05, 19.959], [0.357, 7.339, 16.892], [2.357, 2.359, 24.066], [-1.142, 3.8, 22.54], [-1.165, 3.088, 18.452], [0.748, 5.331, 20.003], [0.605, 5.211, 22.058], [4.088, 3.609, 18.559], [2.359, 9.049, 22.538], [0.608, 2.684, 22.249], [4.107, 7.936, 22.255], [0.604, 10.46, 22.053], [2.063, 7.766, 18.322], [7.397, 5.459, 19.916], [-1.145, 10.418, 24.006], [-1.142, 7.611, 24.066], [2.684, 1.005, 19.465], [5.833, 2.563, 16.601], [-1.142, 9.048, 22.536], [0.259, 1.753, 19.08], [5.857, 3.804, 22.543], [7.477, 10.441, 19.747], [5.858, 7.612, 24.069], [2.358, 3.8, 22.54], [-1.152, 4.36, 20.326], [6.034, 2.769, 18.437], [-1.141, 2.36, 24.065], [7.606, 6.465, 23.644], [4.109, 2.686, 22.254], [3.793, 8.915, 18.254], [2.13, 2.745, 18.501], [4.108, 6.464, 23.644], [7.607, 2.688, 22.252], [-1.144, 5.169, 24.012], [7.55, 4.305, 18.28], [1.583, 6.816, 15.382], [2.29, 3.944, 20.456], [0.607, 7.934, 22.251], [6.267, 9.396, 15.872], [5.857, 9.053, 22.54], [8.783, 5.198, 15.458], [1.237, 5.059, 11.909], [9.557, 0.984, 10.834], [2.82, 6.429, 16.91], [3.048, 8.563, 15.394], [4.922, 10.059, 10.918], [5.157, 4.75, 12.623], [4.283, 0.486, 16.312], [-1.19, 3.008, 16.566], [3.798, 3.682, 14.845], [5.273, 7.24, 16.84], [0.73, 9.443, 18.248], [0.402, 2.153, 14.689], [10.029, 10.569, 13.024], [2.355, 0.544, 14.626]]}, "run_times": ["melt and quench of 2 cells with the learned potential PET-MAD, 64 runs (159 atoms): 1,761 to 6,635 s each on 4 vCPUs (AMD EPYC, Intel Xeon).", "r²SCAN relaxation, 123 runs (159 atoms): 126 to 4,817 s each on 16 vCPUs (AMD EPYC, Intel Xeon).", "HSE06 single point, 4 runs (159 atoms): 655 to 1,001 s each on 16 vCPUs (Intel Xeon)."]}